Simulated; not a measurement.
{"formula": "Ni6Cu5Sn", "space_group": "Cmmm", "property": "magnetic ground state among collinear orders", "method": {"name": "r²SCAN", "program": "dft", "known_error": "On metals of V to Ni other than oxides and halides in our tests, it told rightly whether a magnet has a net moment or is an antiferromagnet in 82 of 96, made strong magnets' net moments 14% too large on average, and gave moments to 13 of 22 that have no magnetic order. Its competing phases and elements may have used any of our builds. Put on one zero, their energies agreed within 0.13 meV per atom in nine of ten, but about one magnetic run in fifty ended in another state."}, "notes": ["The moments are spins alone, and a site's is that within a sphere whose radius is about 0.4 of its atom's shortest bond.", "A label such as Ni1 counts that element's sites, in the structure's order.", "The values with spin–orbit coupling rest on a further run, with no atom moved and the spins started along c. All the others leave it out.", "Moments that are too large can reverse the polarisation's sign, as they do in iron.", "In our tests r²SCAN made most magnetic metals' net moments too large, a few by over half. A weak moment can be several times too large, and even a large one may not be real."], "caution": "Some of these results are doubtful; see the notes after them.", "structure": {"cell": {"a": 3.697, "b": 11.052, "c": 6.785}, "sites": [["Ni", "4k", 0, 0, 0.2396], ["Ni", "8n", 0, 0.3303, 0.241], ["Cu", "2b", 0.5, 0, 0], ["Cu", "4i", 0, 0.1664, 0], ["Cu", "4j", 0, 0.1746, 0.5], ["Sn", "2c", 0.5, 0, 0.5]], "relaxed_in": "r²SCAN", "starting_structure": "a calculated one from the Alexandria database"}, "values": {"magnetic_order": "ferromagnetic", "kind_of_order_is_decided_in_this_method": false, "net_moment_μB_per_formula_unit": 0.44, "magnetisation_T": 0.037, "site_moments_μB": {"Ni1": 0.06, "Ni2": 0.1}, "spin_polarisation_at_fermi_level_percent": -14, "with_spin_orbit": {"sizes_of_spin_moments_μB": {"Ni": 0.13}, "net_spin_moment_μB_per_formula_unit": 0.66}, "without_it_on_the_same_k_points": {"sizes_of_spin_moments_μB": {"Ni": 0.13}, "net_spin_moment_μB_per_formula_unit": 0.68}, "list_of_orders": [{"order": "parallel spins", "energy_meV_per_magnetic_atom": 0}, {"order": "no moments", "energy_meV_per_magnetic_atom": 0.2}]}, "ground_state": {"method": "r²SCAN", "program": "dft", "energy_above_hull_meV_per_atom": 66}, "notes_on_the_results": {"notes": ["By their coarse meshes of k-points, the list's energies can be several meV off.", "The polarisation is averaged over about 0.1 eV, and is negative since it favours the minority spin.", "The magnetic order is undecided, since the lowest states are too close to rank with confidence. One of them has no moments, and the values are for another. DFT often gives a metal weak moments that the real one lacks, so this one's may not be real.", "No state is clearly lower than this one, of those found from seven collinear starts. The list's distances and energies, per Ni, are from rougher runs with fewer k-points, on the structure relaxed from parallel spins. With the full k-points, and relaxed only where that promised a gain, the best other state lies 0.3 meV per Ni higher. One rougher run, whose opposed spins are slight within the atomic spheres, ended level with parallel spins, and isn't counted among the other states.", "Its states at the Fermi level have no value with spin–orbit coupling, since the ground state and the further runs with it and without it don't all have the same net moment, which may or may not be the coupling's doing."]}}